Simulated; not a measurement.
{"formula": "Tl3VSe4", "space_group": "I-43m", "property": "point defect", "of": {"defect": "Br on Se's site"}, "method": {"name": "HSE06 supercell at one k-point, with the atoms held where r²SCAN+rVV10 left them after a search in PBEsol, and corrected for its size, with a higher spin's energy counted from its closed shell's by a second code", "program": "VASP 6.6.1, with our DFT code for the band gap and the permittivities, our DFT code for the energy of a higher spin against its closed shell, and pydefect 0.10.1 for the correction", "known_error": "Twenty donors' levels were 0.13 eV from measured ones on average, but the eight deeper than 0.1 eV were 0.3 off and the worst 1.2. None of those checks against measurement had a state whose energy was counted from its closed shell's by a second code, as one is here."}, "notes": ["Charges from +1 to −1 were calculated, in a supercell of 48 atoms whose images lie 10.9 Å apart. There, at one mean-value k-point, away from Γ, VASP relaxed nine defect structures with PBEsol, and then, with r²SCAN+rVV10, the best at each charge that the defect held. A relaxation stops, often at its first step in the second functional, once it is predicted to gain under 4 meV more in the first or 8 meV in the second, and that gain is counted. One that runs out of steps may have up to 50 meV left. The size correction (after Kumagai and Oba) uses a static permittivity of 21.", "The remaining notes are on the crystal's structure and ground state.", "The gap in r²SCAN+rVV10 is typically 20 to 30% too narrow, by our tests."], "caution": "Some of these results are doubtful; see the notes after them.", "structure": {"cell": {"a": 7.729}, "sites": [["Tl", "6b", 0, 0.5, 0.5], ["V", "2a", 0, 0, 0], ["Se", "8c", 0.1703, 0.1703, 0.1703]], "relaxed_in": "r²SCAN+rVV10", "starting_structure": "a calculated one from the Materials Project"}, "values": {"host_band_gap_eV": 2.3, "stable_charges": [1, 0, -1], "further_charges_may_be_stable": true, "transition_levels": [{"charges": "+1/0", "above_valence_band_eV": 1.15, "below_conduction_band_eV": 1.15}, {"charges": "0/-1", "above_valence_band_eV": 1.26, "below_conduction_band_eV": 1.05}]}, "ground_state": {"method": "r²SCAN+rVV10", "program": "our DFT code", "energy_above_hull_meV_per_atom": 0, "magnetic_order": "none"}, "notes_on_the_results": {"notes": ["VASP then ran HSE06 on three of the defect's structures and on the perfect cell, with the atoms held. Those are the states that were stable in r²SCAN or might become so, and the hybrid hasn't tested any other charge. The valence-band top is the perfect cell's highest level, moved by r²SCAN's step from its k-point to the true top, and the gap of 2.3 eV is HSE06's by our DFT code. These values leave out spin–orbit coupling, which narrows the ground state's gap by 0.02 eV.", "As the Fermi level rises through the gap, the defect's charge goes from +1 to 0, then −1. (+1/0) lies 1.15 eV above the valence-band top and 1.15 eV below the conduction-band bottom. (0/−1) lies 1.26 eV above the valence-band top and 1.05 eV below the conduction-band bottom.", "At a charge of +1, it has 1 V at 2.36 Å, where Se had 1 V at 2.28 Å. At a charge of 0, with one unpaired electron and 80% of the atoms' spin on one V, it has 1 V at 2.42 Å, where Se had 1 V at 2.28 Å. At a charge of −1, with two unpaired electrons and 80% of the atoms' spin on one V, it has 1 V at 2.48 Å, where Se had 1 V at 2.28 Å.", "Where a closed shell's last filled and first empty orbitals lay close in energy and were at least partly localised, our DFT code relaxed it in r²SCAN+rVV10 both without spin and as a triplet. For the charge of −1, where they lay 0.02 eV apart, the triplet was then relaxed in VASP too, and there it lies 1.63 eV lower than the closed shell once the spread carriers have moved with the band edges (0.89 eV lower before), and so takes its place. Our DFT code then ran HSE06 on both spins, each held at its own structure in r²SCAN+rVV10. The higher spin's energy is VASP's for the closed shell plus our DFT code's difference, and its atoms' spins are our DFT code's, by Hirshfeld's partition. In HSE06 the triplet at −1 is 1.58 eV lower than the closed shell, and takes its place. No state with opposed spins and no net moment was sought.", "At a charge of −1 the extra electrons spread widely from each of the search's usual starting structures that settled in PBEsol, whose conduction band lies too low. So three distorted starting structures were relaxed again at a k-point where that band lies 0.13 eV higher. None gave a settled structure with those electrons localised in the gap. The triplet at that charge comes from a separate test. A DX centre isn't ruled out.", "Each charge's spin was chosen at a k-point that splits degenerate levels, and in PBEsol unless another came close there or a triplet was run as above, so a higher one may be the true one. Only the nearest neighbours are listed, so longer bonds may be left out.", "The charge 0 is stable by only 0.06 eV, which is within this method's error, so it may not be stable at all."]}, "run_times": {"this_property": ["Our DFT code, r²SCAN single point, 2 runs (8 atoms): 6 s (4×4×4 k-mesh) and 10 s (6×6×6 k-mesh) on 4 vCPUs (AMD EPYC).", "Our DFT code, r²SCAN single point with band energies, 2 runs (8 atoms, 4×4×4 k-mesh): 10 s (bands at 19 k-points) and 11 s (bands at 7 k-points) on 4 vCPUs (AMD EPYC).", "Our DFT code, HSE06 single point (8 atoms, 4×4×4 k-mesh): 25 s on 16 vCPUs (Intel Xeon).", "Our DFT code, r²SCAN single point with band energies (8 atoms, 5×5×5 k-mesh, bands at 4 k-points): 14 s on 4 vCPUs (Intel Xeon).", "Our DFT code, r²SCAN DFPT Γ-point phonons, permittivity and Born charges with their ground state (8 atoms, 4×4×4 k-mesh, further k-points of its own for the field's response): 1.7 min on 4 vCPUs (Intel Xeon).", "pydefect, finite-size charge corrections, 14 runs: 1 to 3 s each on 4 vCPUs (AMD EPYC), summing to 29 s.", "Our DFT code, r²SCAN+rVV10 relaxation of a supercell's atoms, to compare its spins, 2 runs (48 atoms, 1 k-point): 56 s (2 steps) and 17 min (spin-polarised, 5 steps) on 4 vCPUs (Intel Xeon).", "Our DFT code, HSE06 single point of a supercell, to compare its spins, 2 runs (48 atoms, 1 k-point): 2.5 min and 5.3 min (spin-polarised) on 4 vCPUs (Intel Xeon).", "Its runs, timed or not, include those on the perfect crystal, and the semilocal search for the defect's structures."]}}